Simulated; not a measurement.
{"formula": "ZnMnBr4", "space_group": "R-3m", "property": "effective masses", "method": {"name": "r²SCAN+U+rVV10 without spin–orbit coupling or phonons, as the bare bands' conductivity masses, averaged over each edge's carriers at 300 K", "program": "The DFT code and BoltzTraP2 26.3.1", "known_error": "We have no test on magnets, whose masses depend strongly on the functional and the U."}, "notes": ["A carrier's mass is the harmonic mean over directions.", "The distance to the next band is the least at one k-point, among the states within 0.1 eV of the edge.", "The masses are averaged over magnetic domains.", "The moments are held in their order, which a real crystal may have lost at 300 K. Another order, even of nearly the same energy, can halve or double a heavy mass.", "The magnetic cell is 4 times as large as the crystal's primitive cell. That folds the bands, so the next band can be the same one, brought from another wavevector.", "These masses can depend strongly on the U, and with the same U two codes differed by a quarter in one of our tests. Real carriers in such a crystal may hop as small polarons, which are left out.", "The remaining notes are on the crystal's structure and ground state.", "In our tests on five chlorides and bromides, the gap in r²SCAN with a U was up to 1.5 eV too narrow.", "r²SCAN+U+rVV10 can choose the wrong magnetic order, or give one to a crystal that really has none."], "caution": "The crystal's structure or ground state is in some doubt; see the notes after the results.", "structure": {"cell": {"a": 3.787, "c": 37.467}, "sites": [["Zn", "3a", 0, 0, 0], ["Mn", "3b", 0, 0, 0.5], ["Br", "6c", 0, 0, 0.208], ["Br", "6c", 0, 0, 0.3721]], "relaxed_in": "r²SCAN+U+rVV10 (U = 1.7 eV on Mn)", "starting_structure": "a calculated one, made by putting other elements into a structure from the Materials Project or the Crystallography Open Database and relaxing it with the learned potential PET-OMat"}, "values": {"electron_mass_mₑ": 0.82, "electron_masses_by_direction_mₑ": {"in the ab plane": 0.55, "along c": 40}, "electron_density_of_states_mass_mₑ": 3.2, "effective_density_of_conduction_states_at_300_K_per_cm3": 1.4e+20, "distance_to_the_next_conduction_band_of_its_spin_eV": 0.0, "hole_mass_mₑ": 2.4, "hole_masses_by_direction_mₑ": {"in the ab plane": 1.6, "along c": 25}, "hole_density_of_states_mass_mₑ": 4.0, "effective_density_of_valence_states_at_300_K_per_cm3": 2e+20, "distance_to_the_next_valence_band_of_its_spin_eV": 0.0}, "ground_state": {"method": "r²SCAN+U+rVV10", "program": "dft", "energy_above_hull_meV_per_atom": 25, "magnetic_order": "antiferromagnetic"}, "notes_on_the_results": {"notes": ["Two bands of one spin meet at the conduction bottom, to within 5 meV.", "The remaining notes are on the crystal's structure and ground state.", "In its magnetic order, a distortion shifts atoms by up to 0.01 Å, which is averaged out in the structure that is given."]}, "run_times": {"this_property": ["r²SCAN+U+rVV10 single point with band energies, 7 runs (24 atoms, 128 k-points, spin-polarised): from 42 s (bands at 34 k-points) to 5.6 min (bands at 320 k-points) on 16 vCPUs, summing to 18 min.", "BoltzTraP2, band interpolation and Boltzmann transport (24 atoms, 16 bands, 490 irreducible k-points): 30 s on 4 vCPUs (AMD EPYC).", "Together these used 4.9 vCPU-hours."]}}